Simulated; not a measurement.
{"formula": "SrPd5Ag7", "space_group": "Imm2", "property": "electric field gradients and quadrupole couplings", "method": {"name": "r²SCAN", "program": "our DFT code", "known_error": "In our tests on 74 crystals, 83 quadrupole couplings of various elements lay typically 10% from the measured ones, and within 25% four times in five, though small ones can be far off."}, "notes": ["The gradients are for atoms at rest. Vzz is the tensor's principal value of largest size. A coupling is the size of eQVzz/h, for the isotope's tabulated quadrupole moment Q (Stone, IAEA, INDC(NDS)-0833, 2021). A site's number counts its element's sites in the structure's order."], "caution": "Some of these results are doubtful; see the notes after them.", "values": {"sites": {"Sr": {"Vzz_1e21_V_per_m2": -0.28, "asymmetry": 0.74, "isotope": "87Sr", "quadrupole_coupling_size_MHz": 2.1, "highest_NQR_line_MHz": 0.334}, "Pd1": {"Vzz_1e21_V_per_m2": -3.51, "asymmetry": 0.5, "Vzz_axis": "along b", "isotope": "105Pd", "quadrupole_coupling_size_MHz": 56.0, "highest_NQR_line_MHz": 16.1}, "Pd2": {"Vzz_1e21_V_per_m2": 4.3, "asymmetry": 0.76, "Vzz_axis": "at 64° to its shortest bond (to Pd)", "isotope": "105Pd", "quadrupole_coupling_size_MHz": 68.7, "highest_NQR_line_MHz": 18.9}, "Ag1": {"Vzz_1e21_V_per_m2": 6.67, "asymmetry": 0.82}, "Ag2": {"Vzz_1e21_V_per_m2": 7.01, "asymmetry": 0.39}, "Ag3": {"Vzz_1e21_V_per_m2": -8.81, "asymmetry": 0.26}, "Ag4": {"Vzz_1e21_V_per_m2": -8.96, "asymmetry": 0.13}, "Ag5": {"Vzz_1e21_V_per_m2": -6.68, "asymmetry": 0.79}}}, "structure": {"cell": {"a": 5.406, "b": 9.332, "c": 9.316}, "sites": [["Sr", "2a", 0, 0, 0], ["Pd", "2b", 0, 0.5, 0.2837], ["Pd", "8e", 0.2497, 0.2488, 0.7584], ["Ag", "2a", 0, 0, 0.3546], ["Ag", "2a", 0, 0, 0.6564], ["Ag", "2b", 0, 0.5, 0.7317], ["Ag", "4d", 0, 0.2817, 0.5076], ["Ag", "4d", 0, 0.3515, 0.0102]], "relaxed_in": "r²SCAN", "starting_structure": "a calculated one from the Alexandria database"}, "ground_state": {"method": "r²SCAN", "program": "our DFT code", "energy_above_hull_meV_per_atom": 23, "magnetic_order": "none"}, "notes_on_the_results": {"notes": ["At Pd1, a coarser mesh of k-points changes the gradient by 7%.", "At Pd2, a coarser mesh of k-points changes the gradient by 6%.", "By Löwdin's projections, Pd1's d orbitals hold 9.48 electrons, and dxy + dx²−y² − (dxz + dyz)/2 − dz² is +0.09, with z along the axis of Vzz; Pd2's d orbitals hold 9.49 electrons, and dxy + dx²−y² − (dxz + dyz)/2 − dz² is −0.03, with z along the axis of Vzz. These counts move charge from anions to cations, so they compare only between sites with like neighbours, and to about 0.03 electron. A positive imbalance makes Vzz more positive, but uneven p orbitals, which aren't counted, often outweigh it.", "The gradient at Pd1 and Pd2 is what is left of large parts that cancel. In our repeats of gradients over 0.3 × 10²¹ V/m² that passed our other checks, our DFT code's and VASP's sizes differed by over a quarter at 3 of 36 sites of Pd and 12 of 55 of Pt.", "At Sr, Ag1, Ag2, Ag3, Ag4 and Ag5, a coarser mesh of k-points may change the gradient by up to a quarter, or by 0.04 × 10²¹ V/m² where it is small.", "Where the asymmetry is near 1, Vzz's sign and axis say little."]}, "run_times": {"this_property": ["Our DFT code, r²SCAN single point with electric field gradients, 2 runs (13 atoms): 22 s (384 k-points) and 51 s (864 k-points) on 16 vCPUs (AMD EPYC).", "Our DFT code, r²SCAN single point (13 atoms, 384 k-points): 29 s on 16 vCPUs (AMD EPYC).", "Together these used 27 vCPU-minutes."]}}